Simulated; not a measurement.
{"formula": "Y8Si3AsTe3", "space_group": "R-3m", "property": "optical response and colour of a metal", "method": {"name": "r²SCAN+rVV10", "program": "dft", "known_error": "In our tests on 21 metals, its reflectance near 633 nm missed the measured one by 4 percentage points in the median, but by 19 to 28 in copper, TiN and AuAl₂, and in an earlier test by 38 in VN."}, "notes": ["The spectrum is that of independent particles, without local fields or spin–orbit coupling. The free electrons' damping isn't calculated, but taken as 0.1 eV. The transitions between bands are smeared by 0.1 eV, and their lifetimes, which would smooth peaks and dips, are left out.", "A reflectance is a flat surface's at normal incidence, and the colour is that of its mirror reflection in daylight. They and ε are means over polarisations. The film is free-standing and has that mean ε, and the sunlight is AM1.5G. The sphere is far smaller than the wavelength, and a value for a range is a mean over photon energy.", "The lowest plasmon is taken as the first energy at which ε₁ rises through zero with an ε₂ under 2, or under 5 if that zero is sharp. The strongest peak of energy loss can lie far higher. Over 8 eV ε₁ often grazes zero, so the plasmon can be many eV wide, and another zero could have counted. Its energy hasn't been tested against measurement."], "structure": {"cell": {"a": 8.365, "c": 20.916}, "sites": [["Y", "6c", 0, 0, 0.2398], ["Y", "18h", 0.1633, 0.8367, 0.0925], ["Si", "9d", 0.5, 0, 0.5], ["As", "3b", 0, 0, 0.5], ["Te", "9e", 0.5, 0, 0]], "relaxed_in": "r²SCAN+rVV10", "starting_structure": "a calculated one from the Alexandria database"}, "values": {"unscreened_plasma_energy_of_free_electrons_eV": 2.19, "least_unscreened_plasma_energy_over_polarisations_eV": 1.86, "polarisation_of_plasmon_and_onset": "across c", "lowest_plasmon_eV": 15.08, "interband_onset_eV": null, "reflectance_percent": {"450 nm": 34, "550 nm": 34, "633 nm": 40, "650 nm": 40}, "permittivity_at_633_nm": {"ε1": 5.6, "ε2": 12}, "interband_ε2": {"0.5 eV": 24, "0.75 eV": 9.5, "1 eV": 8.7, "1.25 eV": 9.9, "1.5 eV": 12, "2 eV": 12, "3 eV": 8.8, "5 eV": 8.7}, "colour_CIELAB": {"L*": 66, "a*": 6, "b*": 2, "C*": 6}, "sunlight_absorbed_by_an_opaque_piece_percent": 62, "daylight_through_a_10_nm_film_percent": 43, "width_of_hyperbolic_range_eV": 0.0, "absorption_of_a_small_sphere_in_water_um2_per_um3": {"400 to 700 nm": 16, "700 to 1350 nm": 6.1}, "mean_interband_ε2_from_800_to_2500_nm": 11}, "ground_state": {"method": "r²SCAN+rVV10", "program": "dft", "energy_above_hull_meV_per_atom": 84, "magnetic_order": "none"}, "notes_on_the_results": {"notes": ["The free electrons' plasma energy is 2.19 eV (2.3 across c and 1.9 along c). The plasmon is given for light polarised across c, where the crystal conducts best. That polarisation's ε₁ first rises through zero at 0.75 eV, but with an ε₂ of 12 that is too damped to count as a plasmon. The lowest zero that is sharp, or has little loss, is the plasmon at 15.08 eV.", "Up to 8 eV, the mean ε₂ of the transitions between bands has a local peak of 12 at 1.5 eV. For light polarised across c, the ε₂ of the transitions between bands is already over 1 at 0.3 eV, the lowest energy that is looked at, so no onset is given. A clear window, in which it stays under 1 just above the plasmon, is looked for only where the plasmon lies under 5 eV.", "The absorption of a small sphere of it in water has no strong, clear peak between 0.5 and 5 eV, but rises to 46 μm² per μm³ by 5 eV. The sphere's plasmon needs ε₁ near −3.5 and a small ε₂.", "From 5.18 eV to 5.37 eV, ε₁ is negative for one polarisation and positive for another, and that is the widest of several such stretches. But to count as hyperbolic it has to be larger in size than ε₂ in both, and no such range is 0.05 eV wide. Within that stretch it comes nearest at 5.24 eV, where ε is 0.99 + 8.5i across c and −0.34 + 7.8i along c."]}, "run_times": {"this_property": ["r²SCAN+rVV10 single point with independent-particle optics (15 atoms, 196 k-points, 239 bands, k·p interpolation between the k-points): 70 s on 16 vCPUs (Intel Xeon)."]}}